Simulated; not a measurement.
{"formula": "LaSi", "space_group": "Pnma", "property": "relaxed structure and ground state", "method": {"name": "PBEsol", "program": "VASP 6.6.1", "in_general": "The crystal is relaxed with density functional theory in VASP, a plane-wave PAW code, using PBEsol, a GGA functional, with spin. DFT starts from a learned potential's guess (PET-MAD or PET-OMat) where that lies near the starting structure, and from the starting structure too where the guess goes far. A few collinear magnetic orders are tried wherever a moment survives, and the relaxation keeps the starting symmetry unless such an order lowers it. All this is at 0 K, for perfectly ordered crystals, without zero-point energy, spin–orbit coupling, a Hubbard U or long-range dispersion forces. VASP gives the energies, forces and stresses, and our own optimiser moves the atoms and the cell, with the stress corrected for the finite cutoff."}, "values": {"volume_Å3_per_atom": 24.76, "density_g_per_cm3": 5.6, "formation_energy_eV_per_atom": -0.775, "band_gap_eV": 0.0, "magnetic_order": "none"}, "structure": {"cell": {"a": 8.358, "b": 3.963, "c": 5.982}, "sites": [["La", "4c", 0.1795, 0.25, 0.1129], ["Si", "4c", 0.0333, 0.25, 0.6173]], "relaxed_in": "PBEsol", "starting_structure": "a measured one from the Crystallography Open Database", "before_relaxation": {"space_group": "Pnma", "cell": {"a": 8.38, "b": 3.99, "c": 6.02}, "sites": [["La", "4c", 0.1801, 0.25, 0.1136], ["Si", "4c", 0.0303, 0.25, 0.6087]]}}, "measured": ["Measured at an unlisted temperature: a = 8.380 Å, b = 3.990 Å and c = 6.020 Å (Raman and Steinfink, Acta Crystallographica 22, 688, 1967; COD 2310388). The relaxed volume is 1.6% smaller. In the measured cell, the relaxed fractional coordinates put every atom within 0.06 Å of its measured place."], "notes_on_the_results": {"notes": ["Relaxed LaSi: space group Pnma, 8 atoms in the primitive cell, 24.76 Å³ per atom, 5.60 g/cm³", "Neighbours: La has 7 Si (4 at 3.11, 1 at 3.21 and 2 at 3.26 Å) and 8 La (4 at 3.78, 2 at 3.84 and 2 at 3.96 Å). Si has 2 Si at 2.49 Å (105° apart) and 7 La (4 at 3.11, 1 at 3.21 and 2 at 3.26 Å).", "Formation energy: −0.775 eV per atom, from double hcp La (space group P6_3/mmc) and Si (space group Fd-3m).", "Magnetism: no moments. No lower state came from starting with parallel spins.", "Band gap (PBEsol): none, so it is a metal. The density of states at the Fermi level, averaged over about 0.1 eV, is 0.89 per eV per atom."]}, "run_times": {"this_calculation": ["VASP, PBEsol single point, 4 runs (8 atoms): from 23 s (120 k-points, light settings) to 94 s (45 k-points, spin-polarised, light settings) on 16 vCPUs (AMD EPYC), summing to 3.6 min.", "The learned potential PET-OMat, finite-difference Hessian to precondition DFT's relaxation, 2 runs (8 atoms): 9 s each on 4 vCPUs (AMD EPYC).", "VASP, PBEsol relaxation, 2 runs (8 atoms, 4 steps): 1.8 min (96 k-points) and 4.0 min (240 k-points) on 16 vCPUs.", "VASP, PBEsol single point with band energies (8 atoms, 240 k-points, bands at 138 k-points): 2.1 min on 16 vCPUs (AMD EPYC).", "Together these used 3.1 vCPU-hours."]}}